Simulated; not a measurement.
{"formula": "SnGe5Te7", "space_group": "Cmc2_1", "property": "orbital make-up of the electronic states", "method": {"name": "r²SCAN+rVV10, with Löwdin's projections of the states", "program": "our DFT code", "known_error": "In our tests on 61 crystals, our DFT code and VASP agreed within 0.05 eV on a centre and 1 point on a share nine times in ten, but another choice of orbitals often changes a share by 10 to 60% of itself, and typically moves a centre by 0.1 eV, or by 0.3 for an early metal's d and 0.7 for a metal's p."}, "notes": ["Our DFT code projects the states on free atoms' orbitals, made orthogonal by Löwdin's method, and our own script averages over energy, so counts and shares are approximate.", "A shell's centre is the mean energy of the middle 80% of its filled states, over all its element's atoms, and its marks are the means around their 10% and 90% points. Its count includes its share of the bonds, so a formally empty shell has one too.", "Energies are from the Fermi level, and states are counted down to −17 eV. A shell may have gaps between its marks, so its centre is a mean and needn't be a level. Weight in a distant band can pull a mark far out, and the centre too.", "Densities of states are of both spins, and are converged to about 5%, except beside narrow peaks and in dips. Those at the Fermi level are averaged over about 0.1 eV, so beside a steep edge they take in its tail.", "The rest of the states lies in shells that aren't named, such as most elements' outer s, or in no orbital, as between the atoms.", "These states are calculated without spin–orbit coupling, which would split Sn 5p and Te 5p."], "structure": {"cell": {"a": 4.103, "b": 13.884, "c": 25.43}, "sites": [["Sn", "4a", 0, 0.1641, 0], ["Ge", "4a", 0, 0.0001, 0.2676], ["Ge", "4a", 0, 0.2633, 0.3521], ["Ge", "4a", 0, 0.283, 0.6991], ["Ge", "4a", 0, 0.427, 0.1332], ["Ge", "4a", 0, 0.4517, 0.9185], ["Te", "4a", 0, 0.0885, 0.1691], ["Te", "4a", 0, 0.101, 0.8862], ["Te", "4a", 0, 0.1739, 0.4505], ["Te", "4a", 0, 0.1959, 0.6012], ["Te", "4a", 0, 0.3681, 0.8119], ["Te", "4a", 0, 0.3621, 0.2416], ["Te", "4a", 0, 0.4791, 0.5255]], "relaxed_in": "r²SCAN+rVV10", "starting_structure": "a calculated one from the Alexandria database"}, "values": {"filled_shells": {"Sn 5s": {"electrons_per_atom": 1.8, "centre_eV": -6.2, "lower_mark_eV": -9.8, "upper_mark_eV": -1.1}, "Sn 5p": {"electrons_per_atom": 2.1, "centre_eV": null, "lower_mark_eV": null, "upper_mark_eV": -1.0}, "Ge 4s": {"electrons_per_atom": 1.8, "centre_eV": -7.49, "lower_mark_eV": -11.6, "upper_mark_eV": -1.3}, "Ge 4p": {"electrons_per_atom": 2.3, "centre_eV": null, "lower_mark_eV": null, "upper_mark_eV": -1.2}, "Te 5s": {"electrons_per_atom": 1.8, "centre_eV": -11.16, "lower_mark_eV": -12.6, "upper_mark_eV": -6.2}, "Te 5p": {"electrons_per_atom": 4.1, "centre_eV": -2.78, "lower_mark_eV": -6.7, "upper_mark_eV": -0.6}}, "states_at_the_fermi_level_per_eV_per_atom": 0.53, "mean_states_per_eV_per_atom_in_ranges_from_the_fermi_level": {"−1.5 to 0 eV": 0.57, "−0.3 to 0 eV": 0.59, "0 to 0.3 eV": 0.42, "0 to 1.5 eV": 0.18}, "shares_at_the_fermi_level_percent": {"Te 5p": 65, "Ge 4s": 19, "Ge 4p": 8, "Sn 5s": 3, "Sn 5p": 2, "Te 5s": 1, "the rest": 3}, "states_at_the_fermi_level_per_eV_per_atom_of_its_element": {"Sn 5s": 0.19, "Sn 5p": 0.14, "Ge 4s": 0.26, "Ge 4p": 0.11, "Te 5s": 0.012, "Te 5p": 0.63}}, "ground_state": {"method": "r²SCAN+rVV10", "program": "our DFT code", "energy_above_hull_meV_per_atom": 53, "magnetic_order": "none"}, "notes_on_the_results": {"notes": ["Part of Sn 5p lies far down, among the s bands, which pull its lower mark down to −10.6 eV, and can pull its centre too, which comes out at −3.52 eV, so neither is given as a value.", "Part of Ge 4p lies far down, among the s bands, which pull its lower mark down to −10.9 eV, and can pull its centre too, which comes out at −3.89 eV, so neither is given as a value.", "Within 1.5 eV of the Fermi level the density of states, per eV and atom and averaged over about 0.1 eV, is highest (0.72) at −1.30 eV. Unaveraged, it is under 0.002, as in a gap or a very light band, from about +0.63 to +1.08 eV."]}, "run_times": {"this_property": ["Our DFT code, r²SCAN+rVV10 single point with density of states (26 atoms, 243 k-points, 867-point k-mesh for the density of states): 7.0 min on 16 vCPUs (AMD EPYC)."]}}